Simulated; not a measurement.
{"formula": "Ti2O3", "space_group": "R-3c", "property": "relaxed structure and ground state", "method": {"name": "r²SCAN+D4", "program": "dft", "in_general": "The crystal is relaxed with density functional theory in a plane-wave PAW code, using r²SCAN+D4, with spin. That is r²SCAN, a meta-GGA functional, with the D4 correction for dispersion forces. DFT starts from a learned potential's guess (PET-MAD or PET-OMat) where that lies near the starting structure, and from the starting structure too where the guess goes far. A few collinear magnetic orders are tried wherever a moment survives, and the relaxation keeps the starting symmetry unless such an order lowers it. All this is at 0 K, for perfectly ordered crystals, without zero-point energy, spin–orbit coupling or a Hubbard U. D4 adds an attraction between pairs of atoms, whose strength goes by their elements, their numbers of neighbours and their estimated charges, and a term for triples. For many elements the pairs' strength can change abruptly with the number of neighbours, which put steps of up to 40 meV per atom in the energies of their measured crystals as we scaled the cells. Such steps turned up with Be, Na, Mg, K, Ca, Cr, Mn, Fe, Co, Ni, Rb, Sr, Tc, Ru, Pd, In, Sn, Cs, Ba, Eu, Re, Os, Tl and Pb, though seldom with some of them. Smaller ones, of up to about 7 meV per atom, also turned up with some of the other elements, most often Mo and W."}, "structure": {"cell": {"a": 5.084, "c": 13.724}, "sites": [["Ti", "12c", 0, 0, 0.1557], ["O", "18e", 0.3145, 0, 0.25]], "relaxed_in": "r²SCAN+D4", "starting_structure": "a measured one from the Crystallography Open Database", "before_relaxation": {"space_group": "R-3c", "cell": {"a": 5.149, "c": 13.642}, "sites": [["Ti", "12c", 0, 0, 0.155], ["O", "18e", 0.317, 0, 0.25]]}}, "values": {"volume_Å3_per_atom": 10.24, "density_g_per_cm3": 4.66, "formation_energy_eV_per_atom": -3.223, "band_gap_eV": 0.0, "magnetic_order": "none"}, "measured": ["Measured at an unlisted temperature: a = 5.149 Å and c = 13.642 Å (Zeitschrift für Kristallographie 117, 235, 1962; COD 9008082). The relaxed volume is 1.9% smaller. In the measured cell, the relaxed fractional coordinates put every atom within 0.02 Å of its measured place."], "notes_on_the_results": {"notes": ["Relaxed Ti₂O₃: space group R-3c, 10 atoms in the primitive cell, 10.24 Å³ per atom, 4.66 g/cm³", "Neighbours: Ti has 6 O (3 at 2.01 and 3 at 2.06 Å) [TiO₆ octahedron, angles 85 to 98°]. O has 4 Ti (2 at 2.01 and 2 at 2.06 Å). The shortest Ti–Ti distance is 2.59 Å.", "Formation energy: −3.223 eV per atom, from ω-Ti (space group P6/mmm; r²SCAN+D4 puts this form 18 meV per atom lower than hcp Ti) and O₂ molecules.", "Magnetism: no moments. No lower state came from starting with parallel or opposed spins.", "Band gap (r²SCAN+D4): none, as the valence and conduction bands overlap, by at least 0.37 eV. The density of states at the Fermi level, averaged over about 0.1 eV, is 0.22 per eV per atom."]}, "run_times": {"this_calculation": ["r²SCAN+D4 single point, 8 runs (10 atoms): from 2 s (6×6×6 k-mesh, light settings) to 38 s (6×6×6 k-mesh, spin-polarised, light settings) on 4 vCPUs, summing to 2.0 min.", "r²SCAN+D4 single point, 2 runs (20 atoms, 108 k-points, spin-polarised, light settings): 21 s each on 16 vCPUs (AMD EPYC).", "r²SCAN+D4 relaxation (10 atoms, 432 k-points, 6 steps): 10 s on 16 vCPUs (AMD EPYC).", "r²SCAN+D4 single point with band energies, 2 runs (10 atoms, 448 k-points): 4 s (bands at 247 k-points) and 18 s (bands at 782 k-points) on 16 vCPUs.", "r²SCAN+D4 single point with band energies (10 atoms, 448 k-points, bands at 10 k-points): 5 s on 4 vCPUs (AMD EPYC).", "Together these used 28 vCPU-minutes."]}}